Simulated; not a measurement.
{"reaction": "[La(OMe)3]2 → 2 La(OMe)3", "what": "Splitting the dimer of trimethoxolanthanum, in the gas", "ligands": {"OMe": "methoxo"}, "about": "Each species is calculated as one uncharged molecule in vacuum, in its lowest form found, whatever its form in a real solid, liquid or vapour. Molecules are chosen to fill series, and some have never been made.", "series": ["Splitting the dimer of M(OMe)3, in the gas", "Splitting the dimer of LaZ3, in the gas"], "method": {"program": "The DFT code, in Gaussian basis sets, with all electrons and scalar relativity (X2C).", "structures": "Shapes, conformers and spins were searched with the learned potential OrbMol-v2. The lowest few of each spin were then relaxed in PBE0-D3(BJ), which also gave the harmonic vibrations. That used x2c-TZVPPall on C and H, and the energies' basis on other atoms.", "energies": "Single points on those structures, each with a search for lower electronic states, in x2c-TZVPPall (quadruple zeta from K on) with added diffuse functions, and with no counterpoise correction. Open shells are unrestricted, and so is a singlet where that lowers it. Each species has the spin that is lowest in ωB97M-V, which is the main method. ωB97M(2) is a double hybrid.", "CCSD(T)": "On restricted Hartree–Fock orbitals, in x2c-TZVPPall, plus MP2's change on going to x2c-QZVPPall with added diffuse functions. Hf to Hg instead have cc-pwCVTZ-PP and cc-pwCVQZ-PP, with core potentials. The valence is correlated, with any shells just under it, and the rest is frozen. It isn't extrapolated to a complete basis.", "thermal_terms": "An ideal gas at 1 bar, of rigid rotors with PBE0-D3(BJ)'s unscaled harmonic vibrations. The entropy of modes under about 100 cm⁻¹ is damped by Grimme's formula. Only one conformer counts, so entropies and free energies of floppy molecules are rough. All the methods share these terms, and the spin–orbit shift.", "charges_and_bond_orders": "Intrinsic charges and spin populations come from the DFT code's own form of intrinsic atomic orbitals, and bond orders are Wiberg–Mayer indices in similar orbitals.", "spin_orbit_coupling": "Its shift is that of self-consistent two-component PBE0, in a triple-zeta basis with spin–orbit core potentials on heavy atoms. A light degenerate radical has its first-order lowering instead, and a free F, Cl or Br atom has its hydride's shift plus that lowering (an atom's from the DFT code's built-in PBE atom)."}, "check_against_measurements": "This reaction counts as unchecked, as the check had too few cases like it. On 20 measured enthalpies of splitting dimers (halides of Li, Na, K, Al, Ga, In, Sn and Fe, and Al2Me6), ωB97M-V is off by a mean of 5 kJ/mol (3.1%), and passes the marks that were set beforehand.", "check_of_the_search": "Of 139 random reactions that were searched again, with 2.5 times the effort and other random starts, 0 of 263 species and 2 of 32 saddles came out over 4 kJ/mol lower. The largest fall in a barrier was 41 kJ/mol (13%). The reaction enthalpies moved by a mean of 0.1 kJ/mol (0.04%). That leaves out 1 whose repeat hadn't ended.", "products_less_reactants": {"enthalpy_at_298_K_kJ_per_mol": {"ωB97M-V": 207.7, "PBE0-D3(BJ)": 196.6, "r²SCAN-D4": 193.3, "ωB97M(2)": 214.1, "CCSD(T)": 220.1}, "agreement": "The 5 values agree on its sign. They span 27 kJ/mol, or 13% of ωB97M-V's.", "its_parts_kJ_per_mol": {"ωB97M-V electronic energy": 212.3, "spin–orbit shift": -0.4, "PBE0-D3(BJ) zero-point energy": -2.1, "heating to 298 K": -2.1}, "PBE0-D3(BJ)_entropy_at_298_K_J_per_mol_K": 177, "ωB97M-V_Gibbs_energy_at_1_bar_kJ_per_mol": {"298 K": 155, "500 K": 116, "700 K": 78}, "D3(BJ)_dispersion's_part_of_PBE0's_value_kJ_per_mol": 18.5}, "ceilings_on_the_rate": {"method": "A rough ceiling, as no path was searched: the equilibrium constant, times the rate at which the two products would rejoin if every collision of hard spheres 5 Å across did so, and at most kT/h. A barrier to rejoining, a change of spin or the need to line up makes the real rate lower, perhaps by powers of ten. It's the forward rate alone, in the high-pressure limit, so a small molecule at a reactor's pressure can be far slower, and a surface far faster. The rates aren't checked against measurements, and an error of 10 kJ/mol changes one 8-fold at 300 °C. The methods share their entropies, whose error can be tenfold too, and isn't in the spread.", "200 °C": {"log10_of_the_rate_per_s": {"ωB97M-V": -4.1, "PBE0-D3(BJ)": -2.9, "r²SCAN-D4": -2.6, "ωB97M(2)": -4.9, "CCSD(T)": -5.5}, "spread_across_methods_in_powers_of_ten": 3.0, "in_ωB97M-V": {"set_by": "the products' parting", "ΔH_kJ_per_mol": 205, "log10_of_the_prefactor_of_exp(−ΔH/RT)_per_s": 18.5}}, "300 °C": {"log10_of_the_rate_per_s": {"ωB97M-V": -0.1, "PBE0-D3(BJ)": 0.9, "r²SCAN-D4": 1.2, "ωB97M(2)": -0.7, "CCSD(T)": -1.2}, "spread_across_methods_in_powers_of_ten": 2.4, "in_ωB97M-V": {"set_by": "the products' parting", "ΔH_kJ_per_mol": 203, "log10_of_the_prefactor_of_exp(−ΔH/RT)_per_s": 18.4}}, "400 °C": {"log10_of_the_rate_per_s": {"ωB97M-V": 2.7, "PBE0-D3(BJ)": 3.6, "r²SCAN-D4": 3.9, "ωB97M(2)": 2.2, "CCSD(T)": 1.8}, "spread_across_methods_in_powers_of_ten": 2.1, "in_ωB97M-V": {"set_by": "the products' parting", "ΔH_kJ_per_mol": 202, "log10_of_the_prefactor_of_exp(−ΔH/RT)_per_s": 18.4}}}, "species": [{"species": "[La(OMe)3]2", "name": "trimethoxolanthanum dimer", "formula": "C6H18La2O6", "spin": "singlet", "starts_relaxed": {"by the learned potential": 88, "by DFT, until clearly higher": 4}, "in_PBE0-D3(BJ)": {"bonds_to_the_centre": [{"ligand": "OMe", "count": 4, "distances_Å": {"La–O": 2.147}, "bond_order": 0.98, "relaxed_force_constant_N_per_m": 232, "ligand's_intrinsic_charge_e": -0.42}, {"ligand": "OMe", "count": 2, "binds": "bridging", "distances_Å": {"La–O": [2.389, 2.424]}, "sum_of_those_bonds'_orders": 0.93, "ligand's_intrinsic_charge_e": -0.43}], "angles_degrees": {"O–La–O": [75, 114, 115, 116]}, "distance_between_the_centres_Å": 3.837, "bond_order_between_the_centres": 0.0, "centre's_charge_e": {"intrinsic": 1.28, "Bader": 2.21}, "dipole_moment_D": 0.49, "highest_filled_level_eV": -7.0, "orbital_gap_eV": 6.09, "zero_point_energy_kJ_per_mol": 639.2, "entropy_at_298_K_J_per_mol_K": 794, "strongest_harmonic_infrared_bands_[cm⁻¹,km/mol]": [[344, 529], [1115, 528], [1159, 1299], [1179, 632], [2974, 708]], "atoms_Å": "La 0.000 0.000 0.000; C 1.193 1.136 -3.124; O 0.675 0.709 -1.911; H 0.395 1.352 -3.847; H 1.787 2.052 -3.009; H 1.847 0.377 -3.573; C -2.890 -2.114 -0.537; O -2.150 -1.042 -0.036; H -3.967 -2.031 -0.291; H -2.555 -3.072 -0.122; H -2.836 -2.174 -1.630; C 2.529 -1.580 1.892; O 1.492 -0.973 1.200; H 2.525 -1.297 2.953; H 3.508 -1.301 1.480; H 2.455 -2.675 1.847; La -3.626 0.454 1.172; C -4.725 -0.697 4.327; O -4.260 -0.261 3.095; H -3.921 -1.148 4.923; H -5.514 -1.452 4.214; H -5.146 0.130 4.914; C -1.483 2.665 1.949; O -1.434 1.489 1.198; H -0.795 2.635 2.801; H -1.246 3.546 1.343; H -2.489 2.846 2.376; C -6.055 2.043 -0.841; O -5.066 1.430 -0.087; H -6.129 1.601 -1.843; H -7.042 1.950 -0.367; H -5.854 3.115 -0.971"}}, {"species": "La(OMe)3", "name": "trimethoxolanthanum", "formula": "C3H9LaO3", "spin": "singlet", "starts_relaxed": {"by the learned potential": 32, "by DFT, until clearly higher": 1}, "in_PBE0-D3(BJ)": {"bonds_to_the_centre": [{"ligand": "OMe", "count": 3, "distances_Å": {"La–O": 2.146}, "bond_order": 0.99, "relaxed_force_constant_N_per_m": 229, "ligand's_intrinsic_charge_e": -0.42}], "angles_degrees": {"O–La–O": [115]}, "centre's_charge_e": {"intrinsic": 1.27, "Bader": 2.17}, "dipole_moment_D": 2.42, "highest_filled_level_eV": -7.01, "orbital_gap_eV": 5.83, "zero_point_energy_kJ_per_mol": 318.5, "entropy_at_298_K_J_per_mol_K": 486, "strongest_harmonic_infrared_bands_[cm⁻¹,km/mol]": [[177, 74], [395, 427], [1156, 1304], [2975, 490], [3032, 362]], "atoms_Å": "La 0.000 0.000 0.000; C 2.447 1.287 -2.188; O 1.464 0.703 -1.403; H 2.039 2.094 -2.811; H 2.908 0.553 -2.861; H 3.249 1.717 -1.575; C 1.411 -1.354 2.934; O 0.819 -0.919 1.757; H 1.052 -2.353 3.214; H 1.187 -0.681 3.771; H 2.503 -1.412 2.839; C -2.530 2.358 0.685; O -1.611 1.368 0.372; H -2.655 3.070 -0.142; H -3.518 1.932 0.904; H -2.220 2.932 1.568"}}], "notes_on_the_results": {"remarks": ["The dimer is bridged by 2 OMe."]}, "run_times": ["search over shapes, conformers and spins, with the learned potential OrbMol-v2, 2 runs (16 to 32 atoms): 70 to 780 s each on 4 vCPUs (AMD EPYC).", "PBE0-D3(BJ) relaxations and vibrations, in the DFT code (32 atoms): 2,035 s on 16 vCPUs (AMD EPYC).", "single points in four functionals, with PBE0's charges and bond orders, in the DFT code (32 atoms): 296 s on 16 vCPUs (AMD EPYC).", "PBE0-D3(BJ) relaxations and vibrations, in the DFT code (16 atoms): 295 s on 8 vCPUs (AMD EPYC).", "single points in four functionals, with PBE0's charges and bond orders, in the DFT code (16 atoms): 117 s on 8 vCPUs (AMD EPYC).", "PBE0 single points without and with spin–orbit coupling, in the DFT code (32 atoms): 30 s on 16 vCPUs (AMD EPYC).", "CCSD(T) in a triple-zeta basis, and MP2 in a quadruple-zeta one, in the DFT code (32 atoms): 133 s on one H200.", "PBE0 single points without and with spin–orbit coupling, in the DFT code (16 atoms): 13 s on 8 vCPUs (AMD EPYC).", "CCSD(T) in a triple-zeta basis, and MP2 in a quadruple-zeta one, in the DFT code (16 atoms): 493 s on 16 vCPUs (AMD EPYC)."]}